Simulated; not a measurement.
{"formula": "MnCrS4", "space_group": "P2/m", "property": "Bader charges", "method": {"name": "r²SCAN+rVV10, with Bader's analysis of the density", "program": "our DFT code", "known_error": "In our tests on over 100 crystals, our DFT code's and VASP's mean charges of an element differed by 0.01 e in the median, and by about 0.3 e at most, in perchlorates, where our DFT code's match a calculation with all the electrons."}, "notes": ["A Bader charge is not an oxidation state: in a salt it's usually smaller, and in an alloy it also counts how the atoms share the space.", "Our own script averages the atoms' charges, and gives any maximum of the density on a bond between two like atoms of a non-metal or metalloid to those atoms.", "Electrons between the atoms, as in an electride, count as an atom's unless the density has a maximum there.", "The remaining notes are on the crystal's structure and ground state.", "Without a U, r²SCAN+rVV10 can turn an insulating sulfide or selenide with moments into a metal, as r²SCAN did GaV₄S₈ in our tests, though most such metals had no gap in HSE06 either.", "r²SCAN+rVV10 can give a metal moments that are too large, or that the real one lacks, and can choose the wrong order."], "values": {"mean_charges_e": {"Mn": 1.32, "Cr": 1.39, "S": -0.68}, "mean_basin_volumes_Å3": {"Mn": 8.9, "Cr": 9.0, "S": 22.8}}, "structure": {"cell": {"a": 5.788, "b": 3.341, "c": 5.942, "beta": 108.53}, "sites": [["Mn", "1a", 0, 0, 0], ["Cr", "1e", 0.5, 0.5, 0], ["S", "2m", 0.2527, 0, 0.7619], ["S", "2n", 0.2402, 0.5, 0.2363]], "relaxed_in": "r²SCAN+rVV10", "starting_structure": "a calculated one from the Alexandria database"}, "ground_state": {"method": "r²SCAN+rVV10", "program": "our DFT code", "energy_above_hull_meV_per_atom": 71, "magnetic_order": "ferromagnetic"}, "run_times": {"this_property": ["Our DFT code, r²SCAN+rVV10 single point with Bader charges (6 atoms, 896 k-points, spin-polarised): 46 s on 16 vCPUs (AMD EPYC)."]}}